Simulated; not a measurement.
{"formula": "MgFe2Mo2O8Cl2", "space_group": "C2/m", "property": "band gap", "method": {"name": "HSE06, without phonons or spin–orbit coupling", "program": "dft", "known_error": "In our tests on 44 magnetic insulators of 3d metals, HSE06 missed the measured gap, mostly an edge of absorption, by 0.7 eV on average, and was usually too wide."}, "notes": ["Those differ slightly, which adds to the error of any difference between the runs, and can by itself fail a check.", "Whether the gap is direct is judged in the zone of the magnetic cell, which is twice as large as the crystal's primitive cell and folds its bands.", "Excitations within a partly filled d shell can absorb light far below this gap.", "The remaining notes are on the crystal's structure and ground state.", "r²SCAN+U can choose the wrong magnetic order, or give one to a crystal that really has none."], "structure": {"cell": {"a": 9.912, "b": 9.901, "c": 5.118, "beta": 91.63}, "sites": [["Mg", "2a", 0, 0, 0], ["Fe", "4i", 0.2515, 0, 0.3153], ["Mo", "4h", 0, 0.2417, 0.5], ["O", "8j", 0.0809, 0.1356, 0.267], ["O", "8j", 0.1199, 0.343, 0.6609], ["Cl", "4i", 0.2302, 0, 0.8097]], "relaxed_in": "r²SCAN+U (U = 2.5 eV on Fe and 2.7 eV on Mo)", "starting_structure": "a calculated one from the Materials Project"}, "values": {"band_gap_eV": 2.76, "gap_type": "indirect, but nearly direct", "least_direct_gap_eV": 2.78, "sizes_of_the_largest_moments_within_atomic_spheres_μB": {"Fe": 3.4}}, "ground_state": {"method": "r²SCAN+U", "program": "dft", "energy_above_hull_meV_per_atom": 17, "band_gap_eV": 2.28, "magnetic_order": "antiferromagnetic"}, "run_times": {"this_property": ["HSE06 single point with band energies (30 atoms, 16 k-points, bands at 3 k-points, spin-polarised): 70 s on 16 vCPUs (AMD EPYC).", "PBEsol+U single point, 2 runs (30 atoms, 4 k-points, spin-polarised): 9 to 19 s each on 4 vCPUs (AMD EPYC).", "PBEsol+U search for the lowest filling of the orbitals (30 atoms, 4 k-points, spin-polarised, light settings): 33 s on 4 vCPUs (AMD EPYC).", "HSE06 single point with band energies (30 atoms, 16 k-points, bands at 3 k-points, spin-polarised): 5.2 min on 32 vCPUs (AMD EPYC).", "Together these used 3.1 vCPU-hours."]}}